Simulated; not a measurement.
{"title": "GaBr₃ leaving (*Br)(*Sb)GaBr₂, on bare GaSb(110) (after 3 Br₂)", "sort": "desorption of a product", "process": "chemical etching, by neutral molecules or atoms in a vacuum, with no ions, light or solvent", "equation": "(*Br)(*Sb)GaBr₂ → the surface without it + GaBr₃(g)", "notation": "A star marks an atom that is bound to the rest of the solid, a dot a dangling bond, and (g) one molecule or atom in the gas.", "surface": "bare GaSb(110). The surface had already been through *Ga + *Sb + Br₂(g) → *Ga–Br + *Sb–Br. Then came *GaBr + *Sb + Br₂(g) → *GaBr–Br + *Sb–Br. Then came *GaBr₂ + *Sb + Br₂(g) → *GaBr₂–Br + *Sb–Br. Each earlier step gave the lowest such product that a search found, whatever its barrier.", "series": [{"series": "A surface atom desorbs with its end groups (the earlier steps: 3 × Br₂ on one cation; what leaves with it: Br₃)", "what_changes": "the surface and its site", "here": "bare GaSb(110); Ga"}, {"series": "A surface atom desorbs with its end groups (the surface: bare GaSb(110); the earlier steps: 3 × X₂ on one Ga; what leaves with it: X₃; the atom: Ga)", "what_changes": "the halogen X", "here": "Br"}], "method": {"slab": "The slab was cut from the bulk crystal, with 5 atomic layers and a bare, relaxed back. The lowest 2 are held. For this record DFT relaxed all but the 24 held atoms of the slab's 66 (Ga₃₀Sb₃₀Br₆), in a periodic cell of 12.95 by 12.21 Å at 90° (1.58 nm²) that is 25 Å high.", "dft": "Plane-wave PAW DFT, with a cutoff of 510 eV (around which the plane waves fade out), a 2×2 mesh of k-points shifted from Γ by 0.5 and 0.5 of a step, Gaussian smearing of 0.01 eV and a dipole correction. Each gas is one molecule in a box, at the same cutoff. Structures were converged on r²SCAN+rVV10's own forces, to 0.03 eV/Å unless a doubt says otherwise, by our optimiser, in which a learned potential only chooses the next point. Each energy is then a single point with a search for lower electronic states, magnetic ones included. The values in HSE06-D3(BJ), rev-vdW-DF2 and RPBE are such single points on r²SCAN+rVV10's structures, and not those methods' own minima or saddles. RPBE has no dispersion term, so can put a state that dispersion binds, as it does a large adsorbed molecule, far too high.", "search": "Paths were searched with the potential PET-MAD (PET-MAD-S 1.6, learned from r²SCAN without spin), with D3(BJ) added. From 1 choice of reacting atoms it relaxed 107 poses with the bonds half made, tried to climb from 15 of them to saddles, and drove the bonds from 10 other starts, and found 9 paths, repeats included. 2 of the lowest paths were then tried in DFT. The record gives the lowest, preferring those without side reactions. A lower path, or another reaction altogether, may exist. Beside those counts, a second search from 30 new starts, with another learned potential, offered DFT one further path. The lowest product was also sought by a second search, from new starts.", "zero_point_terms": "They are harmonic, from the vibrations of 11 atoms at and around the reacting bonds, with all the others held.", "warnings": "The optimiser's points go through the program's interface for dynamics, which can warn of a trajectory's energy whenever the search jumps to an unrelated structure. A real change of electronic state at a given structure shows against its single point, and is then listed as a doubt."}, "known_errors": ["This sort of step hasn't been checked against measurements. Where 17 saddles from the same search were set against experiments, mostly for small molecules on silicon and metals, r²SCAN+rVV10's energy from the gas was off by 0.38 eV on average (70% of their mean size), and too low in 16.", "In a random 44 steps with a whole barrier, a harder search from another seed moved that by a mean 0.04 eV (3%), and lowered no highest saddle by over 0.05 eV, but in two it found only a barrier 0.3 or 0.5 eV (5 or 48%) higher. Of eight with a partial or stray path, it lowered one by 1.05 eV (75% of those barriers' mean). Of 11 with no barrier, it gave a saddle in one. ", "Energies are electronic ones, extrapolated to no smearing, with no zero-point, thermal or entropy terms and no spin–orbit coupling. They hold for this slab and coverage, and the slab's size wasn't varied for this case.", "A surface that earlier steps prepared may not be in its lowest form. "], "doubts": ["Some of these results are doubtful; see the notes after them."], "reacting_bonds": {"mechanism_searched": "The reacting Ga atom and its Br₃ are drawn away from every atom that holds them. They may rest on others before they desorb.", "site_and_mechanism": "directly", "bonds_to_break": ["Ga49–Sb59", "Br65–Ga53"]}, "outcome": "No saddle was found, and the barrier is unknown. The atoms were dragged into the product's bonding, and fell out of it when they were let go. The path ends +0.09 eV from the products apart, with a force of 0.1 eV/Å, so it may rise well above them.", "values": [{"quantity": "barrier", "definition": "No saddle was found, in r²SCAN+rVV10. The other methods didn't test that.", "eV": null}, {"quantity": "reaction energy, with further reactions", "definition": "The energy of the products apart less that of the surface before the step. It's negative where the step releases energy. The surface after is the lowest of 3 relaxed forms. It isn't that of the equation as written, since other bonds have changed too (in the surface after the step, Sb59–Br64 parted).", "eV": {"r²SCAN+rVV10": 0.66, "HSE06-D3(BJ)": 0.98, "rev-vdW-DF2": 0.54, "RPBE": -0.53}, "agreement": "The slab's 3 methods with dispersion agree on the sign, and span 0.44 eV, or 67% of r²SCAN+rVV10's value. RPBE, without dispersion, has the opposite sign to r²SCAN+rVV10.", "zero_point_term_to_add_eV": {"r²SCAN+rVV10": -0.02}}, {"quantity": "reaction energy to the lowest product found", "definition": "The same equation's energy, to the lowest product of a separate search over sites and conformers, which a learned potential proposed and DFT relaxed. No path to that product was calculated. This case's series take this value. Its route or site: directly. In it Ga53 is bonded to Sb57, Sb47 and Sb59; Sb59 is bonded to Ga53, Ga38 and Br64.", "eV": {"r²SCAN+rVV10": 1.06, "HSE06-D3(BJ)": 1.39, "rev-vdW-DF2": 0.87, "RPBE": -0.1}, "agreement": "The slab's 3 methods with dispersion agree on the sign, and span 0.52 eV, or 49% of r²SCAN+rVV10's value. RPBE, without dispersion, has the opposite sign to r²SCAN+rVV10."}], "states": {"about": "All of these are r²SCAN+rVV10's, unless a key names another method. An atom's number is its place in the cell, and a bonded neighbour is any atom within about 1.3 times the sum of the covalent radii, which at a saddle can be a mere contact. Energies count from the surface before the step, with any arriving gas far away. A slab's gap and edges are those of the whole thin slab at its k-points, surface states and underside included, so they aren't the material's own. Those points omit Γ, so they can overstate even the slab's gap, and serve only to compare states. Where a molecule has no bound empty level, its LUMO is a state of its box. The dipole is the whole cell's, and is positive where its positive end is on top.", "in_order": [{"state": "the surface before the step", "is": "a minimum", "energy_eV": 0.0, "lengths_Å": {"Ga49–Sb59": 2.71, "Br65–Ga53": 2.57}, "bonded_neighbours_Å": {"Ga49": "Br63 2.28, Br61 2.29, Br65 2.50, Sb59 2.71", "Ga53": "Br65 2.57, Sb57 2.61, Sb47 2.65, Sb59 2.67", "Sb59": "Ga53 2.67, Ga38 2.69, Ga49 2.71, Br64 2.70", "Br65": "Ga49 2.50, Ga53 2.57"}, "bader_charges_e": {"Ga49": 1.19, "Ga53": 0.47, "Sb59": 0.06, "Br65": -0.51}, "gap_eV": {"r²SCAN+rVV10": 1.11, "HSE06-D3(BJ)": 1.46}, "band_edges_from_the_vacuum_eV": {"r²SCAN+rVV10": {"highest_filled": -5.82, "lowest_empty": -4.71}, "HSE06-D3(BJ)": {"highest_filled": -5.97, "lowest_empty": -4.5}}, "dipole_e_Å": -0.6}, {"state": "the path's start", "is": "a minimum", "energy_eV": 0.0, "lengths_Å": {"Ga49–Sb59": 2.71, "Br65–Ga53": 2.56}}, {"state": "the path's end", "is": "no minimum, but the point to which the atoms were dragged", "energy_eV": 0.75, "lengths_Å": {"Ga49–Sb59": 4.46, "Br65–Ga53": 4.76}}, {"state": "the surface after the step", "is": "a minimum", "bonded_neighbours_Å": {"Ga53": "Sb47 2.60, Sb59 2.64, Sb57 2.65", "Sb59": "Ga53 2.64, Ga38 2.73, Sb43 3.01"}, "bader_charges_e": {"Ga53": 0.31, "Sb59": -0.05}, "gap_eV": {"r²SCAN+rVV10": 1.09, "HSE06-D3(BJ)": 1.41}, "band_edges_from_the_vacuum_eV": {"r²SCAN+rVV10": {"highest_filled": -5.61, "lowest_empty": -4.52}, "HSE06-D3(BJ)": {"highest_filled": -5.75, "lowest_empty": -4.34}}, "dipole_e_Å": -0.41, "other_bonds_since_the_reactants": "Sb43–Sb59 formed, and Sb59–Br64 parted"}, {"state": "the leaving gas", "is": "a molecule of GaBr₃", "bonded_neighbours_Å": {"Ga49": "Br61 2.25, Br63 2.25, Br65 2.25", "Br65": "Ga49 2.25"}, "bader_charges_e": {"Ga49": 1.37, "Br65": -0.46}, "homo_lumo_gap_eV": {"r²SCAN+rVV10": 4.73, "HSE06-D3(BJ)": 5.56}}]}, "structures": {"about": "Positions in Å of the reacting groups and the atoms that hold them, with the vacuum along +z. The minima and saddles are r²SCAN+rVV10's. The slab is periodic in its plane, so two bonded atoms may be printed a cell apart.", "the path's start": "Ga38 2.21 6.20 12.54; Sb43 4.38 1.82 13.08; Sb47 -0.06 1.52 12.84; Ga49 2.36 3.61 17.17; Ga53 -0.36 3.38 14.70; Sb57 -2.40 4.91 15.23; Sb59 1.81 4.95 14.88; Br61 4.15 2.17 17.16; Br63 2.12 4.89 19.04; Br64 0.75 7.05 16.21; Br65 0.31 2.21 16.89", "the surface after the step": "Ga38 15.24 5.85 12.82; Sb43 17.03 1.77 12.90; Sb47 12.81 1.36 12.69; Ga53 13.22 3.34 14.32; Sb57 11.20 4.79 15.21; Sb59 15.78 3.89 14.64; Br64 13.22 7.72 16.77"}, "notes_on_the_results": {"doubts": ["By the surface after the step, Sb59–Br64 parted too. The equation doesn't show that, and the energies include it."]}, "run_times": ["search for the lowest product with the learned potential PET-MAD and D3(BJ), 4 runs (62 to 66 atoms): 110 to 138 s each on 16 vCPUs (AMD EPYC, Intel Xeon).", "r²SCAN+rVV10 relaxation, with the learned potential PET-MAD choosing the steps, 11 runs (60 to 66 atoms): 52 to 136 s each on 16 vCPUs (AMD EPYC, AMD EPYC 9755, Intel Xeon, Intel Xeon 6975P-C).", "r²SCAN+rVV10 single point, with a search for lower electronic states, 14 runs (60 to 66 atoms): 93 to 237 s each on 16 vCPUs (AMD EPYC, AMD EPYC 9755, Intel Xeon).", "r²SCAN+rVV10 relaxation of a molecule in the DFT code, with the learned potential PET-MAD choosing the steps, 3 runs (2 to 4 atoms): 9 to 41 s each on 8 vCPUs (AMD EPYC, AMD EPYC 9755).", "r²SCAN+rVV10 single point of a molecule in the DFT code, with a search for lower electronic states, 3 runs (2 to 4 atoms): 12 to 25 s each on 8 vCPUs (AMD EPYC, AMD EPYC 9755).", "relaxations with the learned potential PET-MAD and D3(BJ) (66 atoms): 77 s on 8 vCPUs (Intel Xeon).", "search for the step's paths with the learned potential PET-MAD and D3(BJ) (66 atoms): 408 s on 16 vCPUs (Intel Xeon).", "starts for a second search with the learned potential PET-MAD and D3(BJ) (66 atoms): 75 s on 8 vCPUs (Intel Xeon).", "searches for saddles and their ends with a learned potential, and not DFT (66 atoms): 23 s on one shared H100.", "single points on a second search's paths with the learned potential PET-MAD and D3(BJ) (66 atoms): 31 s on 4 vCPUs (Intel Xeon).", "r²SCAN+rVV10 search for saddles and their ends in the DFT code, with the learned potential PET-MAD choosing the steps (66 atoms): 3,858 s on 16 vCPUs (AMD EPYC 9755).", "first guesses at the step's saddles with the learned potential PET-MAD and D3(BJ) (66 atoms): 83 s on 16 vCPUs (Intel Xeon).", "relaxations with a learned potential, and not DFT (62 atoms): 2 s on one shared H100.", "checks of the proposed structures with the learned potential PET-MAD and D3(BJ) (66 atoms): 41 s on 8 vCPUs (Intel Xeon).", "rev-vdW-DF2 single point, with a search for lower electronic states, 3 runs (62 to 66 atoms): 149 to 190 s each on 16 vCPUs (AMD EPYC 9755, Intel Xeon 6975P-C).", "RPBE single point, with a search for lower electronic states, 3 runs (62 to 66 atoms): 96 to 149 s each on 16 vCPUs (AMD EPYC, AMD EPYC 9755).", "HSE06-D3(BJ) single point, with a search for lower electronic states, 3 runs (62 to 66 atoms): 22 to 24 s each on one H100.", "rev-vdW-DF2 single point of a molecule in the DFT code, with a search for lower electronic states (4 atoms): 20 s on 8 vCPUs (AMD EPYC 9755).", "RPBE single point of a molecule in the DFT code, with a search for lower electronic states (4 atoms): 7 s on 8 vCPUs (AMD EPYC 9755).", "HSE06-D3(BJ) single point of a molecule in the DFT code, with a search for lower electronic states (4 atoms): 18 s on 8 vCPUs (AMD EPYC 9755).", "r²SCAN+rVV10 force constants by finite differences in the DFT code, 2 runs (62 to 66 atoms): 1,113 to 1,441 s each on 16 vCPUs (AMD EPYC 9755, Intel Xeon 6975P-C).", "r²SCAN+rVV10 force constants by finite differences in the DFT code (4 atoms): 69 s on 8 vCPUs (AMD EPYC 9755)."]}